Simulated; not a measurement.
{"formula": "K3Tl3MgBr8", "space_group": "R-3m", "property": "Bader charges", "method": {"name": "r²SCAN+rVV10, with Bader's analysis of the density", "program": "our DFT code", "known_error": "In our tests on over 100 crystals, our DFT code's and VASP's mean charges of an element differed by 0.01 e in the median, and by about 0.3 e at most, in perchlorates, where our DFT code's match a calculation with all the electrons."}, "notes": ["Sites are numbered by element in the order of the structure's list, and are given only where an element's atoms differ by 0.05 e or more.", "A Bader charge is not an oxidation state: in a salt it's usually smaller, and in an alloy it also counts how the atoms share the space.", "Our own script averages the atoms' charges, and gives any maximum of the density on a bond between two like atoms of a non-metal or metalloid to those atoms.", "The values leave out spin–orbit coupling.", "The remaining notes are on the crystal's structure and ground state.", "Without spin–orbit coupling, the gap in r²SCAN+rVV10 of a halide of Tl or Pb is typically about 10% too narrow.", "With spin–orbit coupling a gap in r²SCAN+rVV10 is usually too narrow, so it needn't be nearer the real one than the gap without."], "structure": {"cell": {"a": 9.134, "c": 22.757}, "sites": [["K", "9d", 0.5, 0, 0.5], ["Tl", "9e", 0.5, 0, 0], ["Mg", "3b", 0, 0, 0.5], ["Br", "6c", 0, 0, 0.2473], ["Br", "18h", 0.1408, 0.8592, 0.5688]], "relaxed_in": "r²SCAN+rVV10", "starting_structure": "a calculated one from the Alexandria database"}, "values": {"mean_charges_e": {"K": 0.84, "Tl": 0.68, "Mg": 1.72, "Br": -0.78}, "charges_of_unlike_sites_e": {"Br1": -0.75, "Br2": -0.8}, "mean_basin_volumes_Å3": {"K": 21.8, "Tl": 33.2, "Mg": 6.2, "Br": 41.0}}, "ground_state": {"method": "r²SCAN+rVV10", "program": "our DFT code", "energy_above_hull_meV_per_atom": 41, "magnetic_order": "none"}, "notes_on_the_results": {"notes": ["The basins leave out 9% of the cell, where the density is under 0.001 electrons per bohr³."]}, "run_times": {"this_property": ["Our DFT code, r²SCAN+rVV10 single point with Bader charges (15 atoms, 4×4×4 k-mesh): 43 s on 4 vCPUs (Intel Xeon)."]}}